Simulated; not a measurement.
{"formula": "RbK2AlSb2", "space_group": "Ibam", "property": "Bader charges", "method": {"name": "r²SCAN+rVV10, with Bader's analysis of the density", "program": "our DFT code", "known_error": "In our tests on over 100 crystals, our DFT code's and VASP's mean charges of an element differed by 0.01 e in the median, and by about 0.3 e at most, in perchlorates, where our DFT code's match a calculation with all the electrons."}, "notes": ["A Bader charge is not an oxidation state: in a salt it's usually smaller, and in an alloy it also counts how the atoms share the space.", "Our own script averages the atoms' charges, and gives any maximum of the density on a bond between two like atoms of a non-metal or metalloid to those atoms.", "The values leave out spin–orbit coupling.", "The remaining notes are on the crystal's structure and ground state.", "Without spin–orbit coupling, a narrow gap in r²SCAN+rVV10 of a compound of Sb, Te, Hg or Tl can be too wide as well as too narrow."], "structure": {"cell": {"a": 8.91, "b": 14.477, "c": 7.158}, "sites": [["Rb", "4a", 0, 0, 0.25], ["K", "8j", 0.1825, 0.3215, 0], ["Al", "4b", 0.5, 0, 0.25], ["Sb", "8j", 0.1775, 0.5938, 0]], "relaxed_in": "r²SCAN+rVV10", "starting_structure": "a calculated one from the Open Quantum Materials Database"}, "values": {"mean_charges_e": {"Rb": 0.71, "K": 0.76, "Al": 1.57, "Sb": -1.9}, "mean_basin_volumes_Å3": {"Rb": 32.9, "K": 26.1, "Al": 11.6, "Sb": 63.9}}, "ground_state": {"method": "r²SCAN+rVV10", "program": "our DFT code", "energy_above_hull_meV_per_atom": 19, "magnetic_order": "none"}, "notes_on_the_results": {"notes": ["The basins leave out 3% of the cell, where the density is under 0.001 electrons per bohr³."]}, "run_times": {"this_property": ["Our DFT code, r²SCAN+rVV10 single point with Bader charges (12 atoms, 96 k-points): 33 s on 4 vCPUs (Intel Xeon)."]}}